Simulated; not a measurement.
{"material": "amorphous Hf₄₅Sr₂₂Ta₂₂Ti₁₁ oxide", "family": "amorphous high-κ oxides", "design": {"base": "Hf", "second": "Ti", "second_percent": 11, "third": "Ta", "third_percent": 22, "fourth": "Sr", "fourth_percent": 22, "nitrogen": 0}, "nominal_atomic_percent": {"Hf": 15.57, "O": 65.4, "Sr": 7.61, "Ta": 7.61, "Ti": 3.81}, "method": "One cell of this glass, which learned potentials quenched from the melt and DFT then relaxed. One cell's values scatter about the glass's. Springs kept the hot anions from pairing. So fast a quench leaves more disorder than a real glass has, and the composition may really crystallise or unmix. VASP then calculated the cells in r²SCAN+rVV10 at one k-point, without spin. A cell counts as relaxed if no force is over 0.15 eV/Å. A learned potential proposes how the ions follow a strain or a field, and directions in which it slides are pinned. That can leave one cell's modulus a fifth too high. The moduli are Voigt's averages, an upper bound. Neighbours are counted within 1.32 times the cation's usual distance to its three nearest anions, and their means are over the cations. The mean bond length averages each kind of bond's median. The formation energy is from the elements' crystals and molecules, whose runs had their own cutoff and k-meshes, with no correction. The electrons' responses are plain r²SCAN's. The spectrum is of independent electrons on a finer mesh, with the empty bands raised by HSE06's shift. Tauc's line is fitted where α is 30,000 to 200,000 per cm, and no gap is given where it ends well below the cells' lowest transitions. The index is at 633 nm, from ε∞ in a finite field, with that spectrum's dispersion.", "check_against_measurements": {"summary": "Against measurements on dense films and bulk glasses of oxides and oxynitrides, this method's mean error, and its root-mean-square error in a change, were: density 1% low and 5% (45 cases); Young's modulus 18% low and 21% (29 cases); index 1% high and 3% (34 cases); dielectric constant κ 3% low and 37% (76 cases); Tauc gap 13% low and 23% (31 cases, and 1 with no value). Over amorphous materials of all sorts, they were 1% high and 2% for 50 bond lengths, and 1% high and 13% for 53 coordination numbers. No formation energy or thermal conductivity was compared.", "properties": {"density": {"bar": "met", "least_change_taken_as_resolved": "12%"}, "Young's modulus": {"bar": "missed, with an error in a change of 21% (23% among films), against a bar of 11% and 64% for predicting no change", "least_change_taken_as_resolved": "26%"}, "refractive index": {"bar": "missed, with an error in a change of 4.1% among films, against a bar of 3.5% and 19% for predicting no change", "least_change_taken_as_resolved": "7%"}, "dielectric constant κ": {"bar": "missed, with an error in a change of 37% (45% among films), against a bar of 15% and 90% for predicting no change", "least_change_taken_as_resolved": "57%"}, "Tauc gap": {"bar": "missed, with an error in a change of 23%, against a bar of 9% and 39% for predicting no change", "least_change_taken_as_resolved": "26%"}, "mean bond length": {"bar": "missed, with an error in a change of 2.7% among films, against a bar of 2% and 22% for predicting no change", "least_change_taken_as_resolved": "4%"}, "mean coordination number": {"bar": "missed, with an error in a change of 13% (15% among films), against a bar of 10% and 69% for predicting no change", "least_change_taken_as_resolved": "17%"}}}, "atoms_in_the_cell": {"Hf": 16, "O": 67, "Sr": 7, "Ta": 8, "Ti": 4}, "density_g_per_cm3": 7.441, "youngs_modulus_gpa": 94.991, "mean_coordination": 6.2, "mean_bond_length_angstrom": 2.17, "formation_energy_ev_per_atom": -3.47, "static_dielectric_constant": 17.994, "refractive_index": 2.032, "tauc_gap_ev": 4.873, "bulk_modulus_gpa": 95.868, "shear_modulus_gpa": 35.581, "electronic_dielectric_constant": 3.992, "hse06_gap_between_levels_at_gamma_ev": 4.557, "failures": [], "structure_from_the_learned_potential": {"cubic_cell_side_angstrom": 11.16, "positions_angstrom": {"Hf": [[4.269, 0.279, 6.735], [0.888, 7.837, 8.375], [6.603, 3.959, 2.766], [8.912, 6.241, 3.051], [4.767, 10.8, 0.737], [11.114, 5.911, 0.37], [10.044, 5.254, 8.415], [9.7, 2.6, 3.079], [1.745, 0.616, 1.843], [3.333, 4.949, 4.503], [8.728, 3.495, 11.031], [1.602, 2.186, 4.719], [6.8, 4.989, 8.546], [2.838, 7.803, 6.074], [4.454, 1.418, 3.618], [5.313, 2.919, 10.566]], "O": [[3.056, 5.566, 2.643], [4.773, 7.134, 0.787], [0.71, 1.129, 6.244], [4.987, 3.697, 1.467], [5.487, 7.978, 4.461], [2.456, 0.397, 3.824], [1.793, 6.265, 5.034], [1.435, 9.167, 9.705], [2.699, 10.247, 0.876], [1.984, 3.967, 5.807], [10.057, 8.349, 7.955], [6.757, 10.653, 11.158], [1.183, 2.757, 8.799], [1.576, 2.831, 1.044], [2.707, 8.656, 4.131], [4.078, 9.394, 6.332], [4.205, 6.125, 6.061], [11.154, 7.668, 1.248], [8.431, 4.27, 3.741], [5.722, 6.35, 9.524], [7.92, 6.808, 4.752], [10.436, 3.745, 6.96], [6.715, 7.564, 6.82], [5.388, 5.137, 4.054], [9.057, 9.181, 5.555], [4.583, 1.159, 10.508], [9.773, 6.161, 6.434], [0.747, 5.766, 7.624], [3.692, 1.215, 1.756], [6.909, 4.575, 10.883], [6.031, 0.699, 7.32], [10.643, 4.242, 10.227], [10.703, 6.801, 9.787], [8.499, 3.88, 8.9], [10.645, 6.104, 3.999], [8.975, 8.309, 2.609], [3.002, 0.045, 8.289], [6.138, 0.699, 2.177], [10.174, 2.3, 0.754], [3.022, 3.165, 3.395], [8.779, 1.369, 4.164], [5.94, 2.636, 4.082], [0.344, 10.155, 2.232], [9.536, 5.097, 1.308], [10.219, 1.516, 9.408], [9.731, 9.435, 10.689], [0.346, 1.539, 3.166], [7.942, 2.742, 1.75], [1.839, 5.502, 0.514], [7.38, 1.983, 10.625], [3.592, 1.803, 5.601], [4.778, 9.556, 2.402], [5.211, 11.017, 4.692], [6.738, 4.896, 6.543], [9.2, 1.213, 7.069], [8.875, 10.89, 1.776], [7.714, 7.669, 11.024], [1.098, 8.629, 6.546], [1.313, 0.68, 10.804], [7.788, 9.047, 8.492], [2.856, 7.33, 8.069], [7.048, 5.908, 2.046], [11.089, 3.601, 4.442], [8.402, 6.45, 8.611], [5.401, 3.565, 8.687], [4.225, 9.683, 10.236], [3.542, 3.956, 10.634]], "Sr": [[7.599, 10.267, 3.88], [2.964, 4.647, 8.253], [0.338, 10.123, 4.813], [7.427, 2.48, 5.97], [5.186, 8.454, 8.516], [7.826, 0.287, 8.885], [2.635, 7.911, 1.657]], "Ta": [[6.338, 6.462, 0.272], [3.003, 4.118, 1.319], [6.138, 6.372, 5.358], [0.468, 2.316, 10.517], [10.046, 9.32, 1.411], [0.203, 5.219, 5.524], [8.66, 7.807, 6.676], [10.778, 1.982, 7.546]], "Ti": [[7.517, 0.748, 1.024], [8.871, 8.186, 9.603], [2.603, 10.507, 9.933], [4.393, 9.378, 4.129]]}}, "structure_relaxed_by_dft": {"cubic_cell_side_angstrom": 11.131, "positions_angstrom": {"Hf": [[4.264, 0.279, 6.693], [0.886, 7.822, 8.355], [6.599, 3.951, 2.769], [8.901, 6.232, 3.033], [4.753, 10.78, 0.731], [11.085, 5.873, 0.355], [10.007, 5.236, 8.379], [9.684, 2.584, 3.064], [1.735, 0.601, 1.854], [3.329, 4.958, 4.485], [8.701, 3.496, 11.003], [1.616, 2.181, 4.715], [6.772, 4.993, 8.511], [2.798, 7.809, 6.036], [4.453, 1.431, 3.594], [5.297, 2.897, 10.528]], "O": [[3.041, 5.556, 2.627], [4.766, 7.117, 0.822], [0.718, 1.125, 6.232], [4.99, 3.661, 1.458], [5.623, 8.02, 4.409], [2.468, 0.405, 3.819], [1.781, 6.255, 5.027], [1.422, 9.125, 9.721], [2.698, 10.215, 0.889], [1.992, 3.963, 5.792], [10.036, 8.316, 7.932], [6.738, 10.635, 11.131], [1.18, 2.748, 8.776], [1.546, 2.829, 1.064], [2.766, 8.583, 4.087], [4.081, 9.362, 6.29], [4.204, 6.176, 5.993], [11.073, 7.615, 1.263], [8.42, 4.257, 3.737], [5.688, 6.355, 9.501], [7.939, 6.781, 4.766], [10.41, 3.716, 6.934], [6.675, 7.508, 6.825], [5.372, 5.144, 4.009], [9.003, 9.19, 5.562], [4.526, 1.152, 10.461], [9.743, 6.134, 6.427], [0.74, 5.748, 7.599], [3.669, 1.229, 1.736], [6.886, 4.575, 10.835], [6.019, 0.678, 7.322], [10.617, 4.22, 10.195], [10.665, 6.781, 9.755], [8.465, 3.861, 8.863], [10.62, 6.091, 3.992], [8.917, 8.305, 2.629], [2.996, 11.121, 8.248], [6.109, 0.745, 2.172], [10.137, 2.285, 0.76], [3.023, 3.167, 3.375], [8.759, 1.353, 4.15], [5.928, 2.654, 4.101], [0.336, 10.11, 2.238], [9.511, 5.06, 1.305], [10.199, 1.497, 9.401], [9.714, 9.43, 10.657], [0.342, 1.507, 3.174], [7.924, 2.737, 1.741], [1.841, 5.49, 0.492], [7.33, 1.991, 10.6], [3.586, 1.821, 5.587], [4.808, 9.568, 2.396], [5.204, 11.012, 4.689], [6.707, 4.875, 6.509], [9.177, 1.172, 7.052], [8.848, 10.866, 1.773], [7.728, 7.65, 11.016], [1.081, 8.66, 6.535], [1.321, 0.672, 10.788], [7.779, 9.007, 8.444], [2.839, 7.306, 8.036], [7.045, 5.886, 2.041], [11.072, 3.582, 4.419], [8.37, 6.434, 8.583], [5.376, 3.563, 8.653], [4.21, 9.632, 10.234], [3.518, 3.921, 10.609]], "Sr": [[7.538, 10.214, 3.857], [2.961, 4.634, 8.24], [0.21, 10.155, 4.832], [7.419, 2.476, 5.973], [5.15, 8.461, 8.477], [7.817, 0.271, 8.881], [2.614, 7.884, 1.637]], "Ta": [[6.327, 6.455, 0.27], [3.0, 4.09, 1.329], [6.134, 6.362, 5.322], [0.477, 2.312, 10.503], [10.006, 9.286, 1.412], [0.205, 5.194, 5.514], [8.614, 7.789, 6.666], [10.749, 1.956, 7.54]], "Ti": [[7.497, 0.762, 1.033], [8.87, 8.166, 9.578], [2.597, 10.466, 9.915], [4.432, 9.344, 4.117]]}}, "run_times": ["melt and quench on the learned potential PET-MAD-S 1.6 (with VASP's single points, to correct its pressure), 6 runs (101 to 104 atoms): 8,301 to 12,573 s each on 4 vCPUs (AMD EPYC).", "r²SCAN+rVV10 relaxation in VASP, 6 runs (101 to 104 atoms): 676 to 2,607 s each on 16 vCPUs (AMD EPYC).", "r²SCAN response to a field in VASP, 4 runs (102 to 104 atoms): 1,795 to 2,273 s each on 16 vCPUs (AMD EPYC, Intel Xeon).", "r²SCAN+rVV10 force constants in VASP, 4 runs (102 to 104 atoms): 958 to 1,618 s each on 16 vCPUs (AMD EPYC).", "r²SCAN+rVV10 elastic constants in VASP, 6 runs (101 to 104 atoms): 1,257 to 3,030 s each on 16 vCPUs (AMD EPYC, Intel Xeon).", "HSE06 levels in VASP, 4 runs (102 to 104 atoms): 266 to 382 s each on 16 vCPUs (AMD EPYC).", "r²SCAN optical spectrum in VASP, 4 runs (102 to 104 atoms): 720 to 1,767 s each on 16 vCPUs (AMD EPYC, Intel Xeon)."]}